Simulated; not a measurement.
{"formula": "(NH4)2CuF4·2H2O", "space_group": "C2/c", "property": "band gap", "method": {"name": "HSE06, without phonons or spin–orbit coupling", "program": "dft", "known_error": "In our tests on nine magnetic oxides of copper, HSE06's gap was always wider than the measured one, by 1.4 eV on average."}, "notes": ["Whether the gap is direct is judged in the zone of the magnetic cell, which is twice as large as the crystal's primitive cell and folds its bands.", "Excitations within a partly filled d shell can absorb light far below this gap.", "The remaining notes are on the crystal's structure and ground state.", "r²SCAN binds monovalent Cu in oxides too weakly against divalent Cu and the metal, by about 0.1 eV for each Cu atom in our test against measurement. So it makes Cu₂O unstable against CuO and Cu, though the real one is stable.", "r²SCAN+rVV10 can choose the wrong magnetic order, or give one to a crystal that really has none."], "values": {"band_gap_eV": 4.97, "gap_type": "direct", "least_direct_gap_eV": 4.97, "sizes_of_the_largest_moments_within_atomic_spheres_μB": {"Cu": 0.81}}, "structure": {"cell": {"a": 10.567, "b": 8.957, "c": 7.098, "beta": 107.22}, "sites": [["N", "8f", 0.204, 0.0543, 0.0147], ["H", "8f", 0.026, 0.3719, 0.6042], ["H", "8f", 0.1134, 0.0138, 0.9273], ["H", "8f", 0.1368, 0.2515, 0.6078], ["H", "8f", 0.1909, 0.1345, 0.1117], ["H", "8f", 0.2505, 0.1037, 0.9211], ["H", "8f", 0.2577, 0.0336, 0.5922], ["Cu", "4e", 0, 0.2869, 0.25], ["O", "8f", 0.0437, 0.2808, 0.5379], ["F", "4e", 0, 0.0734, 0.25], ["F", "4e", 0, 0.5017, 0.25], ["F", "8f", 0.2202, 0.2943, 0.2668]], "relaxed_in": "r²SCAN+rVV10", "starting_structure": "a measured one from the Crystallography Open Database"}, "ground_state": {"method": "r²SCAN+rVV10", "program": "dft", "energy_above_hull_meV_per_atom": 3, "band_gap_eV": 1.65, "magnetic_order": "antiferromagnetic"}, "run_times": {"this_property": ["HSE06 single point with band energies (84 atoms, 12 k-points, bands at 6 k-points, spin-polarised): 89 s on 32 vCPUs (Intel Xeon)."]}}